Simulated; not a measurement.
{"formula": "SnO2", "space_group": "Pbcn", "property": "point defect", "of": {"defect": "S on O's site"}, "method": {"name": "DD-RSH-CAM supercell at one k-point, with the atoms held where r²SCAN left them after a search in PBEsol, and corrected for its size", "program": "VASP 6.6.1, with our DFT code for the band gap and the permittivities, and pydefect 0.10.1 for the correction"}, "notes": ["Charges from +4 to −2 were calculated, in a supercell of 96 atoms whose images lie 11.1 Å apart. There, at one mean-value k-point, away from Γ, VASP relaxed 23 defect structures with PBEsol, and then, with r²SCAN, the best at each charge that the defect held. A relaxation stops, often at its first step in the second functional, once it is predicted to gain under 4 meV more in the first or 8 meV in the second, and that gain is counted. One that runs out of steps may have up to 50 meV left. The size correction (after Kumagai and Oba) uses a static permittivity of 11.4 to 12.0 by axis.", "No charge more positive than +4 was calculated, though it may reach one, so a level may be missing. An electron that might trap itself beside it wasn't sought. Only the nearest neighbours are listed, so longer bonds may be left out.", "In our tests on nine oxides of Zn, Cd or main-group metals, DD-RSH-CAM's gap was always wider than the measured one, by 0.7 eV on average. So this gap may be too wide, and levels may lie nearer one edge or both than is given.", "The remaining notes are on the crystal's structure and ground state.", "The gap of an oxide of Zn, Cd, In or tetravalent Sn in r²SCAN is often half the real one."], "caution": "Some of these results are doubtful; see the notes after them.", "structure": {"cell": {"a": 4.731, "b": 5.745, "c": 5.239}, "sites": [["Sn", "4c", 0, 0.1651, 0.25], ["O", "8d", 0.2298, 0.1077, 0.5789]], "relaxed_in": "r²SCAN", "starting_structure": "a calculated one from the Open Quantum Materials Database"}, "values": {"host_band_gap_eV": 4.32, "stable_charges": [4, 2, 0], "further_charges_may_be_stable": true, "transition_levels": [{"charges": "+4/+2", "above_valence_band_eV": 2.39, "below_conduction_band_eV": 1.92}, {"charges": "+2/0", "above_valence_band_eV": 2.84, "below_conduction_band_eV": 1.47}]}, "ground_state": {"method": "r²SCAN", "program": "our DFT code", "energy_above_hull_meV_per_atom": 17, "magnetic_order": "none"}, "notes_on_the_results": {"notes": ["VASP then ran DD-RSH-CAM on five of the defect's structures and on the perfect cell, with the atoms held. Those are the states that were stable in r²SCAN or might become so, and the hybrid hasn't tested any other charge. The valence-band top is the perfect cell's highest level, moved by r²SCAN's step from its k-point to the true top, and the gap of 4.3 eV is DD-RSH-CAM's by our DFT code. These values leave out spin–orbit coupling, which hardly changes the ground state's gap. DD-RSH-CAM's share of exact exchange falls from 100% at short range to 24% at long range, which is the inverse of the crystal's electronic permittivity, and is half way between at 0.3 Å.", "As the Fermi level rises through the gap, the defect's charge goes from +4 to +2, then 0. (+4/+2) lies 2.39 eV above the valence-band top and 1.92 eV below the conduction-band bottom. It takes more than one electron at once (negative U), and there the charge +3 lies 1.27 eV higher. (+2/0) lies 2.84 eV above the valence-band top and 1.47 eV below the conduction-band bottom. It takes more than one electron at once (negative U), and there the charge +1 lies 0.35 eV higher. No negative state was found to be stable in the gap.", "Counting from the valence-band top, the study from r²SCAN's energies, in HSE06's gap of 3.1 eV, has (+4/+2) at 1.24 eV; (+2/0) at 1.94 eV. That puts (+4/+2) 1.89 eV and (+2/0) 1.19 eV below HSE06's conduction-band bottom.", "At a charge of 0, it has 3 Sn at 2.30 to 2.37 Å and 1 O at 2.76 Å, where O had 3 Sn at 2.04 to 2.11 Å, and lies 0.4 Å off the site. At a charge of +2, it has 1 O at 1.69 Å, where O had 3 Sn at 2.04 to 2.11 Å (of which 3 Sn are now 2.37 to 2.55 Å away), and lies 0.7 Å off the site. At a charge of +4, it has 2 O at 1.58 Å, where O had 3 Sn at 2.04 to 2.11 Å (of which 3 Sn are now 2.40 to 3.66 Å away), and lies 1.5 Å off the site, and one Sn atom has moved 1.2 Å away from the defect's site.", "At a charge of +2, DD-RSH-CAM leaves a force of 1.5 eV/Å, net of any in the perfect cell, on an atom, so that state might gain up to some tenths of an eV by relaxing.", "The remaining notes are on the crystal's structure and ground state.", "The crystal lies 17 meV per atom above another structure of this formula, one from the Materials Project in space group P4_2/mnm."], "on_the_method": {"known_error": "This sort of defect wasn't checked systematically, but donors' levels deeper than 0.1 eV were 0.4 eV from measured ones on average, and anion vacancies' 0.2 eV."}}, "run_times": {"this_property": ["Our DFT code, r²SCAN DFPT permittivity and Born charges with their ground state (12 atoms, 120 k-points, further k-points of its own for the field's response): 25 s on 16 vCPUs (AMD EPYC).", "Our DFT code, RPA@r²SCAN dielectric matrix at one q-point with its ground state (12 atoms, 4 k-points, 1,278 empty bands, 150 eV screening cutoff): 41 s on 16 vCPUs (Intel Xeon).", "Our DFT code, DD-RSH-CAM single point (12 atoms, 64 k-points): 17 s on 16 vCPUs (AMD EPYC 9R45).", "Our DFT code, DD-RSH-CAM's screened stand-in single point with band energies (12 atoms, 64 k-points, bands at 2 k-points): 84 s on 16 vCPUs (Intel Xeon).", "Our DFT code, r²SCAN single point (12 atoms, 72 k-points): 7 s on 4 vCPUs (Intel Xeon Platinum 8488C).", "Our DFT code, HSE06 single point with band energies (12 atoms, 64 k-points, bands at 2 k-points): 21 s on 16 vCPUs (Intel Xeon 6975P-C).", "Our DFT code, r²SCAN single point with band energies (12 atoms, 128 k-points, bands at 4 k-points): 5 s on 4 vCPUs (AMD EPYC).", "Our DFT code, r²SCAN DFPT Γ-point phonons, permittivity and Born charges with their ground state (12 atoms, 120 k-points, further k-points of its own for the field's response): 2.6 min on 4 vCPUs (Intel Xeon 6975P-C).", "pydefect, finite-size charge corrections, 28 runs: 2 to 4 s each on 4 vCPUs (Intel Xeon), summing to 71 s.", "Its runs, timed or not, include those on the perfect crystal, and the semilocal search for the defect's structures."]}}